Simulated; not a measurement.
{"formula": "LiGaF4", "space_group": "Cmmm", "property": "orbital make-up of the electronic states", "method": {"name": "r²SCAN, with Löwdin's projections of the states", "program": "our DFT code", "known_error": "In our tests on 61 crystals, our DFT code and VASP agreed within 0.05 eV on a centre and 1 point on a share nine times in ten, but another choice of orbitals often changes a share by 10 to 60% of itself, and typically moves a centre by 0.1 eV, or by 0.3 for an early metal's d and 0.7 for a metal's p."}, "notes": ["Our DFT code projects the states on free atoms' orbitals, made orthogonal by Löwdin's method, and our own script averages over energy, so counts and shares are approximate.", "A shell's centre is the mean energy of the middle 80% of its filled states, over all its element's atoms, and its marks are the means around their 10% and 90% points. Its count includes its share of the bonds, so a formally empty shell has one too.", "What a shell has below the lowest energy that is counted, as in the 2s bands of N, O and F, is left out, so its count can be short.", "Energies are from the valence-band top, and states are counted down to −12 eV, or −17 for Ga 4s. A shell may have gaps between its marks, so its centre is a mean and needn't be a level. Weight in a distant band can pull a mark far out, and the centre too.", "The shares of the highest filled and the lowest empty state are means over any states that are degenerate with them. Those within 0.3 eV can differ, since a flatter band nearby can outweigh that state.", "The remaining notes are on the crystal's structure and ground state.", "The gap of a halide in r²SCAN is typically 25 to 35% too narrow, by our tests."], "caution": "Some of these results are doubtful; see the notes after them.", "values": {"filled_shells": {"Ga 4s": {"electrons_per_atom": 0.4, "centre_eV": -5.01, "lower_mark_eV": -5.4, "upper_mark_eV": -4.2}, "Ga 4p": {"electrons_per_atom": 0.6, "centre_eV": -3.12, "lower_mark_eV": -3.9, "upper_mark_eV": -1.7}, "F 2p": {"electrons_per_atom": 5.7, "centre_eV": -1.64, "lower_mark_eV": -4.0, "upper_mark_eV": -0.4}}, "shares_within_0.3_eV_of_the_valence_band_top_percent": {"F 2p": 99, "the rest": 1}, "shares_within_0.3_eV_of_the_conduction_band_bottom_percent": {"Ga 4s": 42, "F 2p": 12, "Ga 4p": 1, "the rest": 45}, "shares_of_the_highest_filled_state_percent": {"F 2p": 100}, "shares_of_the_lowest_empty_state_percent": {"Ga 4s": 40, "F 2p": 10, "the rest": 49}}, "structure": {"cell": {"a": 6.279, "b": 6.667, "c": 2.981}, "sites": [["Li", "2a", 0, 0, 0], ["Ga", "2c", 0.5, 0, 0.5], ["F", "4h", 0.2085, 0, 0.5], ["F", "4i", 0, 0.3125, 0]], "relaxed_in": "r²SCAN", "starting_structure": "a calculated one, made by putting other elements into a structure from the Materials Project or the Crystallography Open Database and relaxing it with the learned potential PET-OMat"}, "ground_state": {"method": "r²SCAN", "program": "our DFT code", "energy_above_hull_meV_per_atom": 8, "magnetic_order": "none"}, "notes_on_the_results": {"notes": ["The rest of the states lies in shells that aren't named, such as most elements' outer s, or in no orbital, as between the atoms. At the conduction-band bottom it is so large that the named shells are a poor description. Most metals' empty p shells aren't projected on, so their neighbours' counts and shares take in part of that weight.", "The remaining notes are on the crystal's structure and ground state.", "The crystal lies 8 meV per atom above another structure of this formula, one built by analogy with a form of LiCuF₄, in space group P2_1/c."]}, "run_times": {"this_property": ["Our DFT code, r²SCAN single point with density of states (6 atoms, 324 k-points, 2,736-point k-mesh for the density of states): 27 s on 4 vCPUs (Intel Xeon)."]}}